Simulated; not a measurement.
{"formula": "KInSnCl4", "space_group": "I4mm", "property": "relaxed structure and formation energy", "method": {"name": "r²SCAN+rVV10", "program": "dft"}, "notes": ["A learned potential took the relaxation's first steps, and DFT finished it. No distortion of lower symmetry was looked for, except any that an order of spins or orbitals brings, so the crystal may be unstable against one.", "The values with spin–orbit coupling rest on a further run, with no atom moved. All the others leave it out.", "The hull is built from a list of measured and predicted phases of these elements, in the same method. Most of those were relaxed by a learned potential and then loosely by DFT, which in a few left the potential's cell as it was.", "A label such as Cl1 counts that element's sites, in the structure's order.", "The formation energy is relative to bcc K, fcc In, grey Sn and Cl₂ molecules.", "Our list of phases has no other structure of this formula, so none was compared.", "The gap of a halide in r²SCAN+rVV10 is typically 25 to 35% too narrow, by our tests.", "With spin–orbit coupling a gap in r²SCAN+rVV10 is usually too narrow, so it needn't be nearer the real one than the gap without."], "structure": {"cell": {"a": 5.457, "c": 15.721}, "sites": [["K", "2a", 0, 0, 0], ["In", "2a", 0, 0, 0.2784], ["Sn", "2a", 0, 0, 0.6346], ["Cl", "2a", 0, 0, 0.4463], ["Cl", "2a", 0, 0, 0.8055], ["Cl", "4b", 0, 0.5, 0.1163]], "relaxed_in": "r²SCAN+rVV10", "before_relaxation": {"source": "a calculated one from the Alexandria database", "space_group": "I4mm", "cell": {"a": 5.574, "c": 15.994}, "sites": [["K", "2a", 0, 0, 0], ["In", "2a", 0, 0, 0.2811], ["Sn", "2a", 0, 0, 0.6353], ["Cl", "2a", 0, 0, 0.4489], ["Cl", "2a", 0, 0, 0.8047], ["Cl", "4b", 0, 0.5, 0.1191]]}}, "values": {"formation_energy_eV_per_atom": -1.373, "energy_above_hull_meV_per_atom": 145, "cohesive_energy_eV_per_atom": 3.13, "band_gap_eV": 1.75, "gap_is_direct": true, "least_direct_gap_eV": 1.75, "density_g_per_cm3": 2.94, "volume_Å3_per_atom": 33.44, "magnetic_order": "none", "formation_energy_with_spin_orbit_eV_per_atom": -1.366, "band_gap_with_spin_orbit_eV": 1.56, "least_direct_gap_with_spin_orbit_eV": 1.56, "dimensions_of_bonding": 3, "is_polar": true, "nearest_neighbours_Å": {"In–Cl": 2.64, "Sn–Cl": 2.69, "K–Cl": 3.06}, "neighbours": {"K": "9 Cl (1 at 3.06, 4 at 3.28 and 4 at 3.95 Å)", "In": "1 Cl at 2.64 Å [4 more Cl at 3.73 Å]", "Sn": "6 Cl (1 at 2.69, 4 at 2.74 and 1 at 2.96 Å) [SnCl₆ octahedron, uneven bonds, angles 84 to 96°]", "Cl1": "1 In at 2.64 Å, 1 Sn at 2.96 Å (In–Cl–Sn 180°) and 4 K at 3.95 Å", "Cl2": "1 Sn at 2.69 Å and 1 K at 3.06 Å", "Cl3": "2 Sn at 2.74 Å (168° apart) and 2 K at 3.28 Å"}, "lowest_mixture_of_other_formulas": [{"formula": "KInCl3", "space_group": "P-3", "share_of_atoms": 0.571, "formation_energy_eV_per_atom": -1.758, "structure_is_by_analogy": true}, {"formula": "KSn2Cl5", "space_group": "I4/mcm", "share_of_atoms": 0.229, "formation_energy_eV_per_atom": -1.514, "structure_is_from": "the Materials Project"}, {"formula": "InCl3", "space_group": "C2/m", "share_of_atoms": 0.114, "formation_energy_eV_per_atom": -1.461, "structure_is_by_analogy": true}, {"formula": "Sn", "share_of_atoms": 0.086}], "energy_above_that_mixture_meV_per_atom": 145}, "notes_on_the_results": {"notes": ["Through its 6 Cl, Sn shares corners with 4 Sn (Sn–Cl–Sn 168°). That count leaves out K and In.", "No moments survive from a start with parallel spins.", "The band gap is direct, at the zone-boundary point k = (0.5, 0.5, 0). The valence bands are as high at the zone-boundary point k = (0.5, 0.5, 0.5), to within 0.01 eV. Here k is in the reciprocal axes of the conventional cell."], "on_the_method": {"known_error": "On compounds with a large volume per atom in our tests, it missed measured formation enthalpies by 0.06 eV per atom and volumes by 1.7% on average. Its competing phases and elements may have used any of our builds. Put on one zero, their energies agreed within 0.13 meV per atom in nine of ten, but about one magnetic run in fifty ended in another state."}}, "run_times": {"relaxation_and_ground_state": ["The learned potential PET-MAD, first guess at the structure, which DFT may not use (7 atoms): 9 s on 4 vCPUs (AMD EPYC).", "r²SCAN+rVV10 single point, 2 runs (7 atoms): 6 s (32 k-points) and 20 s (36 k-points, spin-polarised) on 4 vCPUs (Intel Xeon).", "r²SCAN+rVV10 relaxation (7 atoms, 36 k-points, 9 steps): 17 s on 4 vCPUs (Intel Xeon).", "r²SCAN+rVV10 relaxation (7 atoms, 200 k-points, 6 steps): 16 s on 16 vCPUs (Intel Xeon).", "r²SCAN+rVV10 single point with band energies, 4 runs (7 atoms, 36 k-points): from 6 s (bands at 6 k-points) to 15 s (bands at 51 k-points) on 4 vCPUs (Intel Xeon), summing to 43 s.", "r²SCAN+rVV10+SOC single point with band energies (7 atoms, 32 k-points, bands at 9 k-points): 26 s on 4 vCPUs (Intel Xeon).", "r²SCAN+rVV10+SOC single point with band energies (7 atoms, 32 k-points, with a search for the band edges over many further k-points): 17 s on 16 vCPUs (Intel Xeon).", "Together these used 17 vCPU-minutes."]}}